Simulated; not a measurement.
{"formula": "TmNiGe3", "space_group": "Cmmm", "property": "plasma frequency and Fermi velocity", "method": {"name": "r²SCAN", "program": "Our DFT code and BoltzTraP2 26.3.1", "known_error": "In our tests on 28 metals, its plasma frequencies missed the measured ones by 13% in the median and were mostly too high, most of all in the magnets Fe and FeSn, at 1.7 and 2.6 times the measured."}, "notes": ["BoltzTraP2 interpolated the bands from 546 irreducible k-points. The sums over the Fermi surface are at 300 K, without spin–orbit coupling. The plasma frequency is Drude's, unscreened. All electrons are taken to have one mean free path λ, which isn't calculated. Correlations that make electrons heavier are left out.", "The remaining notes are on the crystal's structure and ground state.", "Tm is calculated as trivalent, with its 4f electrons held in the core, so their moment and levels are left out. Its PAW file is pslibrary's, regenerated with an added f projector that was set by agreement with VASP."], "structure": {"cell": {"a": 4.047, "b": 21.379, "c": 4.031}, "sites": [["Tm", "4i", 0, 0.1683, 0], ["Ni", "4j", 0, 0.3889, 0.5], ["Ge", "4i", 0, 0.4426, 0], ["Ge", "4j", 0, 0.0577, 0.5], ["Ge", "4j", 0, 0.2832, 0.5]], "relaxed_in": "r²SCAN", "starting_structure": "a calculated one from the Materials Project"}, "values": {"plasma_frequency_eV": 4.23, "rms_fermi_velocity_1e5_m_per_s": 7.05, "resistivity_times_mean_free_path_1e-16_ohm_m2": 20.9, "lowest_plasma_frequency_eV": 2.59, "highest_plasma_frequency_eV": 4.94, "resistivity_times_mean_free_path_along_best_axis_1e-16_ohm_m2": 15.4, "resistivity_times_mean_free_path_along_worst_axis_1e-16_ohm_m2": 51.6}, "ground_state": {"method": "r²SCAN", "program": "our DFT code", "energy_above_hull_meV_per_atom": 0, "magnetic_order_without_4f_moments": "none"}, "notes_on_the_results": {"notes": ["The plasma frequency is 4.94 eV along a, 4.74 along c and 2.59 along b, with a root mean square of 4.23. On their own k-mesh, these sums have 0.24 states per eV and atom at the Fermi level.", "The resistivity times λ is 15.4 × 10⁻¹⁶ Ω m² along a, 16.9 along c and 51.6 along b, with a harmonic mean of 20.9."]}, "run_times": {"this_property": ["Our DFT code, r²SCAN single point with band energies, 5 runs (10 atoms, 240 k-points): from 14 s (bands at 96 k-points) to 26 s (bands at 546 k-points) on 16 vCPUs (AMD EPYC), summing to 89 s.", "BoltzTraP2, band interpolation and Boltzmann transport, 3 runs (10 atoms, 5 bands): from 4 s (96 irreducible k-points) to 5 s (546 irreducible k-points) on 4 vCPUs (Intel Xeon), summing to 13 s.", "Together these used 25 vCPU-minutes."]}}